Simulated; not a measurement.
{"formula": "RbHSO4", "space_group": "Pc", "property": "effective masses", "method": {"name": "r²SCAN without spin–orbit coupling or phonons, as the bare bands' conductivity masses, averaged over each edge's carriers at 300 K", "program": "The DFT code and BoltzTraP2 26.3.1", "known_error": "We have no test on bands as narrow as its holes', whose masses depend strongly on the functional, and whose real carriers often hop as small polarons, while in our tests the electrons' masses of 12 semiconductors were 8% off HSE06's."}, "notes": ["A carrier's mass is the harmonic mean over directions.", "The distance to the next band is the least at one k-point, among the states within 0.1 eV of the edge.", "A density-of-states mass gives the effective density of states at 300 K, and can lie under the conductivity mass where a band isn't parabolic.", "Values are capped at 50 mₑ. A heavier mass is only rough, and the interpolation's noise can make it far too light.", "Coordinates of k are in the reciprocal axes of the conventional cell.", "The remaining notes are on the crystal's structure and ground state.", "The gap in r²SCAN is typically 20 to 30% too narrow, by our tests."], "values": {"electron_mass_mₑ": 0.53, "electron_masses_by_direction_mₑ": {"along b": 0.5, "across that direction": 0.54}, "electron_density_of_states_mass_mₑ": 0.52, "effective_density_of_conduction_states_at_300_K_per_cm3": 9.5e+18, "conduction_bottom_at": "Γ", "distance_to_the_next_conduction_band_eV": 0.81, "hole_mass_mₑ": 29, "hole_masses_by_direction_mₑ": {"along b": 11, "at 5° from the normal to the bc plane": "over 50", "at 5° from c": "over 50"}, "hole_density_of_states_mass_mₑ": 15, "effective_density_of_valence_states_at_300_K_per_cm3": 1.4e+21, "valence_top_at": "zone-boundary point k = (0, 0.5, 0)", "distance_to_the_next_valence_band_eV": 0.0}, "structure": {"cell": {"a": 14.347, "b": 4.585, "c": 14.774, "beta": 120.9}, "sites": [["Rb", "2a", 0, 0.0139, 0], ["Rb", "2a", 0.2508, 0.4184, 0.3296], ["Rb", "2a", 0.5001, 0.1557, 0.7511], ["Rb", "2a", 0.7466, 0.4088, 0.579], ["H", "2a", 0.0035, 0.4313, 0.3046], ["H", "2a", 0.246, 0.0214, 0.0222], ["H", "2a", 0.4974, 0.4032, 0.0653], ["H", "2a", 0.7553, 0.0144, 0.2772], ["S", "2a", 0.2527, 0.4548, 0.0855], ["S", "2a", 0.4991, 0.0201, 0.9874], ["S", "2a", 0.7475, 0.4455, 0.3338], ["S", "2a", 0.997, 0.0084, 0.743], ["O", "2a", 0.0398, 0.2364, 0.3313], ["O", "2a", 0.0908, 0.0946, 0.7362], ["O", "2a", 0.1567, 0.4726, 0.5906], ["O", "2a", 0.215, 0.2211, 0.9947], ["O", "2a", 0.2911, 0.2993, 0.5492], ["O", "2a", 0.3397, 0.3263, 0.1823], ["O", "2a", 0.4004, 0.0961, 0.8892], ["O", "2a", 0.4972, 0.1922, 0.0797], ["O", "2a", 0.5011, 0.2828, 0.5177], ["O", "2a", 0.5973, 0.1054, 0.9883], ["O", "2a", 0.6596, 0.3179, 0.3426], ["O", "2a", 0.7105, 0.3031, 0.7617], ["O", "2a", 0.7831, 0.2167, 0.2775], ["O", "2a", 0.8438, 0.4912, 0.9354], ["O", "2a", 0.9096, 0.1176, 0.146], ["O", "2a", 0.9586, 0.2433, 0.7838]], "relaxed_in": "r²SCAN", "starting_structure": "a calculated one from the Materials Project"}, "ground_state": {"method": "r²SCAN", "program": "dft", "energy_above_hull_meV_per_atom": 0, "magnetic_order": "none"}, "notes_on_the_results": {"notes": ["Holes, whose edge lies at the zone-boundary point k = (0, 0.5, 0): 10.6 mₑ along b, 190 at 5° from the normal to the bc plane and 390 at 5° from c, with a harmonic mean of 29.5. Their density-of-states mass, with all bands and valleys, is 14.9 mₑ. Two bands meet at the edge, to within 5 meV."]}, "run_times": {"this_property": ["r²SCAN single point with band energies, 6 runs (56 atoms, 15 k-points): from 70 s (bands at 28 k-points) to 9.7 min (bands at 320 k-points) on 16 vCPUs (Intel Xeon), summing to 24 min.", "BoltzTraP2, band interpolation and Boltzmann transport (56 atoms, 14 bands, 361 irreducible k-points): 13 s on 4 vCPUs (Intel Xeon).", "Together these used 6.3 vCPU-hours."]}}